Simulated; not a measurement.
{"formula": "C4H6O4", "space_group": "P2_1/c", "property": "Bader charges", "method": {"name": "r²SCAN+rVV10, with Bader's analysis of the density", "program": "our DFT code", "known_error": "In our tests on over 100 crystals, our DFT code's and VASP's mean charges of an element differed by 0.01 e in the median, and by about 0.3 e at most, in perchlorates, where our DFT code's match a calculation with all the electrons."}, "notes": ["Sites are numbered by element in the order of the structure's list, and are given only where an element's atoms differ by 0.05 e or more.", "A Bader charge is not an oxidation state: in a salt it's usually smaller, and in an alloy it also counts how the atoms share the space.", "Our own script averages the atoms' charges, and gives any maximum of the density on a bond between two like atoms of a non-metal or metalloid to those atoms.", "The remaining notes are on the crystal's structure and ground state.", "In a crystal of molecules, the gap in r²SCAN+rVV10 was typically 35 to 45% narrower than by G₀W₀ in our tests."], "caution": "The crystal's structure or ground state is in some doubt; see the notes after the results.", "values": {"mean_charges_e": {"C": 0.83, "H": 0.27, "O": -1.24}, "charges_of_unlike_sites_e": {"C1": 0.01, "C2": 1.66, "H1": 0.09, "H2": 0.07, "H3": 0.66}, "mean_basin_volumes_Å3": {"C": 6.4, "H": 4.2, "O": 15.5}}, "structure": {"cell": {"a": 5.348, "b": 8.669, "c": 4.879, "beta": 95.16}, "sites": [["C", "4e", 0.0847, 0.0674, 0.4751], ["C", "4e", 0.2634, 0.0338, 0.264], ["H", "4e", 0.0248, 0.6691, 0.0959], ["H", "4e", 0.1941, 0.1042, 0.6635], ["H", "4e", 0.4503, 0.618, 0.3973], ["O", "4e", 0.2492, 0.5809, 0.6151], ["O", "4e", 0.4367, 0.1407, 0.2526]], "relaxed_in": "r²SCAN+rVV10", "starting_structure": "a measured one from the Crystallography Open Database"}, "ground_state": {"method": "r²SCAN+rVV10", "program": "our DFT code", "energy_above_hull_meV_per_atom": 96, "magnetic_order": "none"}, "notes_on_the_results": {"notes": ["The remaining notes are on the crystal's structure and ground state.", "Its volume ends 7% smaller than in the measured structure from which it began. The calculation leaves out thermal and zero-point expansion.", "Learned potentials relaxed some other structures of this formula and put them higher, and DFT didn't calculate them, so one may still be lower."]}, "run_times": {"this_property": ["Our DFT code, r²SCAN+rVV10 single point with Bader charges (28 atoms, 168 k-points): 13 s on 16 vCPUs (AMD EPYC)."]}}